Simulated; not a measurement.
{"formula": "Ti8InBi2", "space_group": "C2/m", "property": "electric field gradients and quadrupole couplings", "method": {"name": "r²SCAN", "program": "dft", "known_error": "In our tests on 74 crystals, none a known magnet or with a U, 83 quadrupole couplings lay typically 10% from the measured ones, but small ones can be far off, and in four salts with nearly degenerate d orbitals Fe's Mössbauer splittings were mostly 1.6 to 3 times too large."}, "notes": ["The gradients are for atoms at rest. Vzz is the tensor's principal value of largest size. A coupling is the size of eQVzz/h, for the isotope's tabulated quadrupole moment Q (Stone, IAEA, INDC(NDS)-0833, 2021, and for Bi arXiv:2503.19488). A site's number counts its element's sites in the structure's order. The gradients are calculated with harder PAW data than usual, which can change the gradients at elements other than Bi by about a tenth.", "Spin–orbit coupling is left out, which can move the gradients at and beside In and Bi. In our tests it moved some heavy elements' by next to nothing, and Bi's in Bi₂Se₃ by over half.", "The gradients are those of the magnetic state, whose order, uneven filling of the orbitals or slight distortion can give a site a gradient or an asymmetry that the structure's symmetry forbids. Where it makes a site's atoms differ, the largest is given. An NQR line leaves out the hyperfine field of that order, which would split it.", "The remaining notes are on the crystal's structure and ground state.", "r²SCAN can give a metal moments that are too large, or that the real one lacks, and can choose the wrong order."], "caution": "Some of these results are doubtful; see the notes after them.", "structure": {"cell": {"a": 14.121, "b": 4.703, "c": 7.251, "beta": 119.52}, "sites": [["Ti", "4i", 0.0863, 0, 0.4464], ["Ti", "4i", 0.18, 0, 0.8933], ["Ti", "4i", 0.3557, 0, 0.8129], ["Ti", "4i", 0.4678, 0, 0.2567], ["In", "2a", 0, 0, 0], ["Bi", "4i", 0.2915, 0, 0.3533]], "relaxed_in": "r²SCAN", "starting_structure": "a calculated one from the Alexandria database"}, "values": {"sites": {"Ti1": {"Vzz_1e21_V_per_m2": 2.55, "asymmetry": 0.57, "isotope": "49Ti", "quadrupole_coupling_size_MHz": 15.2, "highest_NQR_line_MHz": 3.16}, "Ti2": {"Vzz_1e21_V_per_m2": -2.44, "asymmetry": 0.57, "isotope": "49Ti", "quadrupole_coupling_size_MHz": 14.6, "highest_NQR_line_MHz": 3.02}, "Ti3": {"Vzz_1e21_V_per_m2": -3.8, "asymmetry": 0.03, "isotope": "49Ti", "quadrupole_coupling_size_MHz": 22.7, "highest_NQR_line_MHz": 4.86}, "Ti4": {"Vzz_1e21_V_per_m2": -1.62, "asymmetry": 0.12, "isotope": "49Ti", "quadrupole_coupling_size_MHz": 9.67, "highest_NQR_line_MHz": 2.07}, "In": {"Vzz_1e21_V_per_m2": 9.22, "asymmetry": 0.08, "isotope": "115In", "quadrupole_coupling_size_MHz": 172, "highest_NQR_line_MHz": 28.7}, "Bi": {"Vzz_1e21_V_per_m2": 10.2, "asymmetry": 0.79, "Vzz_axis": "along a (towards a neighbouring Ti)", "isotope": "209Bi", "quadrupole_coupling_size_MHz": 104, "highest_NQR_line_MHz": 16.4}}}, "ground_state": {"method": "r²SCAN", "program": "dft", "energy_above_hull_meV_per_atom": 36, "magnetic_order": "antiferromagnetic"}, "notes_on_the_results": {"notes": ["By Löwdin's projections, Bi's p orbital along the axis of Vzz holds 1.25 electrons, and the two across it 1.29 each on average. These counts move charge from anions to cations, so they compare only between sites with like neighbours, and to about 0.03 electron. In our tests an imbalance of under 0.2 electron followed the gradient poorly.", "At Ti1, Ti2, Ti3, Ti4 and In, a coarser mesh of k-points may change the gradient by up to a quarter, or by 0.04 × 10²¹ V/m² where it is small."]}, "run_times": {"this_property": ["r²SCAN single point with electric field gradients, 2 runs (22 atoms, spin-polarised, 800 eV cutoff): 4.5 min (210 k-points) and 42 min (462 k-points) on 16 vCPUs (AMD EPYC).", "r²SCAN single point (22 atoms, 210 k-points, spin-polarised): 94 s on 16 vCPUs (AMD EPYC).", "Together these used 13 vCPU-hours."]}}